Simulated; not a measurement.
{"formula": "Ta2Nb5Cr", "space_group": "Pbam", "property": "electric field gradients and quadrupole couplings", "method": {"name": "r²SCAN", "program": "dft", "known_error": "In our tests on 74 crystals, none a known magnet or with a U, 83 quadrupole couplings lay typically 10% from the measured ones, but small ones can be far off, and in four salts with nearly degenerate d orbitals Fe's Mössbauer splittings were mostly 1.6 to 3 times too large."}, "notes": ["Spin–orbit coupling is left out, which can move the gradients at and beside Ta. In our tests it moved some heavy elements' by next to nothing, and Bi's in Bi₂Se₃ by over half.", "The gradients are those of the magnetic state, whose order, uneven filling of the orbitals or slight distortion can give a site a gradient or an asymmetry that the structure's symmetry forbids. An NQR line leaves out the hyperfine field of that order, which would split it.", "The remaining notes are on the crystal's structure and ground state.", "r²SCAN puts the magnetic metals Cr, Fe and Co too low in energy beside many of their compounds, so one that has been made can seem unstable, most of all where that element is among its competing phases.", "r²SCAN can give a metal moments that are too large, or that the real one lacks, and can choose the wrong order."], "caution": "Some of these results are doubtful; see the notes after them.", "values": {"sites": null}, "structure": {"cell": {"a": 6.538, "b": 13.049, "c": 3.295}, "sites": [["Ta", "4g", 0.2467, 0.376, 0], ["Nb", "2b", 0, 0, 0.5], ["Nb", "4g", 0.2435, 0.125, 0], ["Nb", "4h", 0.0067, 0.7458, 0.5], ["Cr", "2d", 0, 0.5, 0.5]], "relaxed_in": "r²SCAN", "starting_structure": "a calculated one from the Alexandria database"}, "ground_state": {"method": "r²SCAN", "program": "dft", "energy_above_hull_meV_per_atom": 65, "magnetic_order": "antiferromagnetic"}, "notes_on_the_results": {"notes": ["The gradients are for atoms at rest. Vzz is the tensor's principal value of largest size, in 10²¹ V/m², and η its asymmetry. C_Q is the size of eQVzz/h, for ⁹³Nb, which has spin 9/2 and Q = −320 mb (Stone, IAEA, INDC(NDS)-0833, 2021). A site's number counts its element's sites in the structure's order. None is given as a value, since a gradient at Nb didn't settle.", "At Nb1, Vzz = +3.73 at 42° to its shortest bond (to Nb) and η = 0.17, so ⁹³Nb has C_Q = 28.9 MHz and its highest NQR line at 4.80 MHz.", "The gradient at Nb2 didn't settle, since its Vzz of about −0.70 changes by 0.19 on a coarser mesh of k-points.", "At Nb3, Vzz = +1.78 to +2.18 and η = 0.01 to 0.24, so ⁹³Nb has C_Q = 13.8 to 16.9 MHz and its highest NQR line at 2.29 to 2.82 MHz. A coarser mesh of k-points changes it by 10%.", "By Löwdin's projections, Nb1's d orbitals hold 4.46 electrons, and dxy + dx²−y² − (dxz + dyz)/2 − dz² is +0.04, with z along the axis of Vzz; Nb3's d orbitals hold 4.42 electrons, and dxy + dx²−y² − (dxz + dyz)/2 − dz² is +0.03, with z along the axis of Vzz. These counts move charge from anions to cations, so they compare only between sites with like neighbours, and to about 0.03 electron. A positive imbalance makes Vzz more positive, but uneven p orbitals, which aren't counted, often outweigh it.", "Vzz at other sites: Ta +2.75 to +3.49, Cr +2.20.", "At another element's site that isn't called unsure, a coarser mesh of k-points may change the gradient by up to a quarter, or by 0.04 × 10²¹ V/m² where it is small.", "The remaining notes are on the crystal's structure and ground state.", "In its magnetic order, a distortion shifts atoms by up to 0.01 Å, which is averaged out in the structure that is given."]}, "run_times": {"this_property": ["r²SCAN single point with electric field gradients, 2 runs (32 atoms, spin-polarised): 2.7 min (120 k-points) and 3.5 min (180 k-points) on 16 vCPUs (Intel Xeon).", "r²SCAN single point (32 atoms, 180 k-points, spin-polarised): 5.2 min on 16 vCPUs (Intel Xeon).", "Together these used 3.1 vCPU-hours."]}}